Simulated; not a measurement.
{"material": "amorphous Be₀.₉Mg₀.₁O₁ on 4H-SiC", "family": "amorphous insulators on GaN and silicon carbide", "design": {"channel": "4H-SiC", "host": "Be", "guest": "Mg", "share": 0.1, "nitrogen": 0}, "what": "one periodic stack of amorphous Be₀.₉Mg₀.₁O₁ and 4H-SiC(0001), with two interfaces", "formula": "Be63Mg7C120H24O82Si120", "method": "Quenched from the melt with the learned potential PET-MAD, and partly relaxed in r²SCAN with the channel's inner planes held. The barriers use this stack's line-up, HSE06 edges for the channel, and dielectric-dependent PBE0 edges for the vibrating glass. The channel is two mirrored halves, whose backs are capped with hydrogen and face each other across a gap.", "check_against_measurements": {"summary": "Barriers for holes were compared with 18 photoemission values from three groups, mostly of simple oxides on GaN. A change of insulator within one group's values was 0.63 eV off, against 1.03 eV for predicting no change, but among the metal oxides alone it was hardly better than predicting no change. Barriers for electrons failed the same check (1.6 eV off, no better than no change), and oxynitrides, the interface's own dipole and the other properties are unchecked.", "properties": {"barrier for holes": {"bar": "missed, with an error in a change of 0.63 eV, where 0.5 was allowed and predicting no change gives 1.03", "least_change_taken_as_resolved": "0.65 eV"}}, "failed": {"barrier for electrons": "an error in a change of 1.63 eV, against a bar of 0.50 and 1.60 for predicting no change"}}, "known_limit": "Against 12 measured cases on GaN and SiC, ten of this method's conduction edges were within about 0.8 eV, as often high as low. MgO's was about 3 eV too low, and that of an oxide of Al and Ti 1.5 eV too high. So a change in the barrier for electrons between insulators was no better than predicting none.", "caveats": ["By our own rule, a cell is partly crystallised if its cations' strongest Bragg peak is over half a perfect crystal's. Glassy ones have 0.15 to 0.4 of it, and some lie between.", "The hybrid's gaps of these glasses can miss those of real films by about 2 eV either way. Silica's is 9.9 eV against a measured 8.9 (Afanas'ev and Stesmans, 2000), and MgO's barriers on GaN are 2.3 eV for holes and 0.1 for electrons, against a measured 1.2 and 2.8 (Supardan and colleagues, 2019)."], "quench_ps": 14.7, "partly_crystallised": false, "strongest_bragg_peak_of_the_cations": 0.183, "barriers_ev": {"electrons": 2.403, "holes": 2.377}, "r2scan_gap_at_one_k_point_ev": 3.063, "largest_force_left_ev_angstrom": 0.03, "structure_from_learned_potential": {"lattice_angstrom": [[9.228, 5.328, 0.0], [-9.228, 5.328, 0.0], [0.0, 0.0, 44.589]], "sites_fractional": [["Si", 0.9979, 0.5049, 0.6133], ["Si", 0.1682, 0.831, 0.6165], ["Si", 0.0104, 0.0116, 0.6152], ["Si", 0.1741, 0.3366, 0.6142], ["Si", 0.327, 0.6631, 0.6139], ["Si", 0.3377, 0.1723, 0.6145], ["Si", 0.4986, 0.5027, 0.612], ["Si", 0.6675, 0.8308, 0.6159], ["Si", 0.506, 0.0084, 0.6172], ["Si", 0.6713, 0.3379, 0.6145], ["Si", 0.8287, 0.6652, 0.6135], ["Si", 0.8374, 0.1725, 0.6152], ["C", 0.1659, 0.6688, 0.5994], ["C", 0.3352, 0.0014, 0.6026], ["C", 0.1723, 0.1715, 0.5992], ["C", 0.3341, 0.5027, 0.5988], ["C", 0.5004, 0.8357, 0.6033], ["C", 0.5044, 0.337, 0.6004], ["C", 0.6664, 0.6691, 0.5992], ["C", 0.8355, 0.0019, 0.6026], ["C", 0.6696, 0.1702, 0.6008], ["C", 0.8325, 0.5017, 0.5991], ["C", 0.0016, 0.836, 0.6028], ["C", 0.0046, 0.3376, 0.6015], ["Si", 0.1665, 0.6673, 0.5577], ["Si", 0.3336, 0.9998, 0.559], ["Si", 0.1676, 0.1674, 0.5576], ["Si", 0.333, 0.5002, 0.5573], ["Si", 0.5002, 0.8341, 0.5591], ["Si", 0.5009, 0.3337, 0.5579], ["Si", 0.6666, 0.6674, 0.5575], ["Si", 0.8335, 0.0001, 0.5589], ["Si", 0.6668, 0.1671, 0.5584], ["Si", 0.8327, 0.4999, 0.5574], ["Si", 0.0007, 0.834, 0.5589], ["Si", 0.0009, 0.334, 0.5584], ["C", 0.1667, 0.5, 0.5441], ["C", 0.3333, 0.8333, 0.5441], ["C", 0.1667, 1.0, 0.5441], ["C", 0.3333, 0.3333, 0.5441], ["C", 0.5, 0.6667, 0.5441], ["C", 0.5, 0.1667, 0.5441], ["C", 0.6667, 0.5, 0.5441], ["C", 0.8333, 0.8333, 0.5441], ["C", 0.6667, 1.0, 0.5441], ["C", 0.8333, 0.3333, 0.5441], ["C", 0.0, 0.6667, 0.5441], ["C", 0.0, 0.1667, 0.5441], ["Si", 0.1667, 0.5, 0.5017], ["Si", 0.3333, 0.8333, 0.5017], ["Si", 0.1667, 1.0, 0.5017], ["Si", 0.3333, 0.3333, 0.5017], ["Si", 0.5, 0.6667, 0.5017], ["Si", 0.5, 0.1667, 0.5017], ["Si", 0.6667, 0.5, 0.5017], ["Si", 0.8333, 0.8333, 0.5017], ["Si", 0.6667, 1.0, 0.5017], ["Si", 0.8333, 0.3333, 0.5017], ["Si", 0.0, 0.6667, 0.5017], ["Si", 0.0, 0.1667, 0.5017], ["C", 0.1667, 0.6667, 0.4875], ["C", 0.3333, 0.0, 0.4875], ["C", 0.1667, 0.1667, 0.4875], ["C", 0.3333, 0.5, 0.4875], ["C", 0.5, 0.8333, 0.4875], ["C", 0.5, 0.3333, 0.4875], ["C", 0.6667, 0.6667, 0.4875], ["C", 0.8333, 0.0, 0.4875], ["C", 0.6667, 0.1667, 0.4875], ["C", 0.8333, 0.5, 0.4875], ["C", 0.0, 0.8333, 0.4875], ["C", 0.0, 0.3333, 0.4875], ["Si", 0.1667, 0.6667, 0.4452], ["Si", 0.3333, 0.0, 0.4452], ["Si", 0.1667, 0.1667, 0.4452], ["Si", 0.3333, 0.5, 0.4452], ["Si", 0.5, 0.8333, 0.4452], ["Si", 0.5, 0.3333, 0.4452], ["Si", 0.6667, 0.6667, 0.4452], ["Si", 0.8333, 0.0, 0.4452], ["Si", 0.6667, 0.1667, 0.4452], ["Si", 0.8333, 0.5, 0.4452], ["Si", 0.0, 0.8333, 0.4452], ["Si", 0.0, 0.3333, 0.4452], ["C", 1.0, 0.5, 0.4312], ["C", 0.1667, 0.8333, 0.4312], ["C", 0.0, 0.0, 0.4312], ["C", 0.1667, 0.3333, 0.4312], ["C", 0.3333, 0.6667, 0.4312], ["C", 0.3333, 0.1667, 0.4312], ["C", 0.5, 0.5, 0.4312], ["C", 0.6667, 0.8333, 0.4312], ["C", 0.5, 1.0, 0.4312], ["C", 0.6667, 0.3333, 0.4312], ["C", 0.8333, 0.6667, 0.4312], ["C", 0.8333, 0.1667, 0.4312], ["Si", 1.0, 0.5, 0.3887], ["Si", 0.1667, 0.8333, 0.3887], ["Si", 0.0, 0.0, 0.3887], ["Si", 0.1667, 0.3333, 0.3887], ["Si", 0.3333, 0.6667, 0.3887], ["Si", 0.3333, 0.1667, 0.3887], ["Si", 0.5, 0.5, 0.3887], ["Si", 0.6667, 0.8333, 0.3887], ["Si", 0.5, 1.0, 0.3887], ["Si", 0.6667, 0.3333, 0.3887], ["Si", 0.8333, 0.6667, 0.3887], ["Si", 0.8333, 0.1667, 0.3887], ["C", 0.1667, 0.6667, 0.3746], ["C", 0.3333, 0.0, 0.3746], ["C", 0.1667, 0.1667, 0.3746], ["C", 0.3333, 0.5, 0.3746], ["C", 0.5, 0.8333, 0.3746], ["C", 0.5, 0.3333, 0.3746], ["C", 0.6667, 0.6667, 0.3746], ["C", 0.8333, 0.0, 0.3746], ["C", 0.6667, 0.1667, 0.3746], ["C", 0.8333, 0.5, 0.3746], ["C", 0.0, 0.8333, 0.3746], ["C", 0.0, 0.3333, 0.3746], ["H", 0.1667, 0.6667, 0.3506], ["H", 0.3333, 0.0, 0.3506], ["H", 0.1667, 0.1667, 0.3506], ["H", 0.3333, 0.5, 0.3506], ["H", 0.5, 0.8333, 0.3506], ["H", 0.5, 0.3333, 0.3506], ["H", 0.6667, 0.6667, 0.3506], ["H", 0.8333, 0.0, 0.3506], ["H", 0.6667, 0.1667, 0.3506], ["H", 0.8333, 0.5, 0.3506], ["H", 0.0, 0.8333, 0.3506], ["H", 0.0, 0.3333, 0.3506], ["Si", 0.0044, 0.5074, 0.0001], ["Si", 0.1636, 0.8351, 0.0011], ["Si", 0.9951, 0.0005, 0.9997], ["Si", 0.1665, 0.3437, 0.9983], ["Si", 0.3424, 0.6721, 0.0006], ["Si", 0.3299, 0.1678, 0.0008], ["Si", 0.4929, 0.4976, 0.9988], ["Si", 0.667, 0.8391, 0.9999], ["Si", 0.4983, 0.9995, 0.0014], ["Si", 0.6671, 0.3362, 0.0], ["Si", 0.8313, 0.6656, 0.9991], ["Si", 0.8325, 0.1671, 0.9999], ["C", 0.1716, 0.6713, 0.0139], ["C", 0.331, 0.0021, 0.0143], ["C", 0.1637, 0.1714, 0.0126], ["C", 0.3326, 0.5018, 0.0144], ["C", 0.5022, 0.8366, 0.0156], ["C", 0.4989, 0.3349, 0.0137], ["C", 0.6627, 0.6666, 0.0121], ["C", 0.8326, 0.0022, 0.0149], ["C", 0.6662, 0.1691, 0.0137], ["C", 0.8349, 0.5015, 0.014], ["C", 0.9966, 0.8343, 0.0141], ["C", 0.9988, 0.3369, 0.0132], ["Si", 0.1676, 0.6674, 0.0565], ["Si", 0.3328, 0.0003, 0.0567], ["Si", 0.1659, 0.1679, 0.0559], ["Si", 0.3332, 0.5, 0.0565], ["Si", 0.5005, 0.8336, 0.0571], ["Si", 0.4999, 0.334, 0.0564], ["Si", 0.6657, 0.6665, 0.0557], ["Si", 0.8332, 0.0002, 0.0567], ["Si", 0.6669, 0.1673, 0.0564], ["Si", 0.8338, 0.5002, 0.0564], ["Si", 0.999, 0.8334, 0.0564], ["Si", 0.9999, 0.3339, 0.0561], ["C", 0.1667, 0.5, 0.0705], ["C", 0.3333, 0.8333, 0.0705], ["C", 0.1667, 1.0, 0.0705], ["C", 0.3333, 0.3333, 0.0705], ["C", 0.5, 0.6667, 0.0705], ["C", 0.5, 0.1667, 0.0705], ["C", 0.6667, 0.5, 0.0705], ["C", 0.8333, 0.8333, 0.0705], ["C", 0.6667, 1.0, 0.0705], ["C", 0.8333, 0.3333, 0.0705], ["C", 0.0, 0.6667, 0.0705], ["C", 0.0, 0.1667, 0.0705], ["Si", 0.1667, 0.5, 0.1129], ["Si", 0.3333, 0.8333, 0.1129], ["Si", 0.1667, 1.0, 0.1129], ["Si", 0.3333, 0.3333, 0.1129], ["Si", 0.5, 0.6667, 0.1129], ["Si", 0.5, 0.1667, 0.1129], ["Si", 0.6667, 0.5, 0.1129], ["Si", 0.8333, 0.8333, 0.1129], ["Si", 0.6667, 1.0, 0.1129], ["Si", 0.8333, 0.3333, 0.1129], ["Si", 0.0, 0.6667, 0.1129], ["Si", 0.0, 0.1667, 0.1129], ["C", 0.1667, 0.6667, 0.1271], ["C", 0.3333, 0.0, 0.1271], ["C", 0.1667, 0.1667, 0.1271], ["C", 0.3333, 0.5, 0.1271], ["C", 0.5, 0.8333, 0.1271], ["C", 0.5, 0.3333, 0.1271], ["C", 0.6667, 0.6667, 0.1271], ["C", 0.8333, 0.0, 0.1271], ["C", 0.6667, 0.1667, 0.1271], ["C", 0.8333, 0.5, 0.1271], ["C", 0.0, 0.8333, 0.1271], ["C", 0.0, 0.3333, 0.1271], ["Si", 0.1667, 0.6667, 0.1694], ["Si", 0.3333, 0.0, 0.1694], ["Si", 0.1667, 0.1667, 0.1694], ["Si", 0.3333, 0.5, 0.1694], ["Si", 0.5, 0.8333, 0.1694], ["Si", 0.5, 0.3333, 0.1694], ["Si", 0.6667, 0.6667, 0.1694], ["Si", 0.8333, 0.0, 0.1694], ["Si", 0.6667, 0.1667, 0.1694], ["Si", 0.8333, 0.5, 0.1694], ["Si", 0.0, 0.8333, 0.1694], ["Si", 0.0, 0.3333, 0.1694], ["C", 1.0, 0.5, 0.1834], ["C", 0.1667, 0.8333, 0.1834], ["C", 0.0, 0.0, 0.1834], ["C", 0.1667, 0.3333, 0.1834], ["C", 0.3333, 0.6667, 0.1834], ["C", 0.3333, 0.1667, 0.1834], ["C", 0.5, 0.5, 0.1834], ["C", 0.6667, 0.8333, 0.1834], ["C", 0.5, 1.0, 0.1834], ["C", 0.6667, 0.3333, 0.1834], ["C", 0.8333, 0.6667, 0.1834], ["C", 0.8333, 0.1667, 0.1834], ["Si", 1.0, 0.5, 0.2259], ["Si", 0.1667, 0.8333, 0.2259], ["Si", 0.0, 0.0, 0.2259], ["Si", 0.1667, 0.3333, 0.2259], ["Si", 0.3333, 0.6667, 0.2259], ["Si", 0.3333, 0.1667, 0.2259], ["Si", 0.5, 0.5, 0.2259], ["Si", 0.6667, 0.8333, 0.2259], ["Si", 0.5, 1.0, 0.2259], ["Si", 0.6667, 0.3333, 0.2259], ["Si", 0.8333, 0.6667, 0.2259], ["Si", 0.8333, 0.1667, 0.2259], ["C", 0.1667, 0.6667, 0.24], ["C", 0.3333, 0.0, 0.24], ["C", 0.1667, 0.1667, 0.24], ["C", 0.3333, 0.5, 0.24], ["C", 0.5, 0.8333, 0.24], ["C", 0.5, 0.3333, 0.24], ["C", 0.6667, 0.6667, 0.24], ["C", 0.8333, 0.0, 0.24], ["C", 0.6667, 0.1667, 0.24], ["C", 0.8333, 0.5, 0.24], ["C", 0.0, 0.8333, 0.24], ["C", 0.0, 0.3333, 0.24], ["H", 0.1667, 0.6667, 0.264], ["H", 0.3333, 0.0, 0.264], ["H", 0.1667, 0.1667, 0.264], ["H", 0.3333, 0.5, 0.264], ["H", 0.5, 0.8333, 0.264], ["H", 0.5, 0.3333, 0.264], ["H", 0.6667, 0.6667, 0.264], ["H", 0.8333, 0.0, 0.264], ["H", 0.6667, 0.1667, 0.264], ["H", 0.8333, 0.5, 0.264], ["H", 0.0, 0.8333, 0.264], ["H", 0.0, 0.3333, 0.264], ["Be", 0.7151, 0.486, 0.8476], ["Mg", 0.5297, 0.1416, 0.9368], ["O", 0.3303, 0.5094, 0.6984], ["Be", 0.5886, 0.4, 0.8987], ["Be", 0.8487, 0.5309, 0.666], ["O", 0.4917, 0.512, 0.6492], ["Be", 0.5946, 0.0165, 0.7677], ["Be", 0.6582, 0.6743, 0.8142], ["O", 0.8717, 0.4504, 0.8001], ["Be", 0.1195, 0.1894, 0.718], ["O", 0.7481, 0.205, 0.7005], ["Be", 0.1256, 0.6875, 0.9481], ["O", 0.3087, 0.511, 0.8438], ["O", 0.854, 0.4683, 0.8574], ["Be", 0.9951, 0.5688, 0.716], ["Be", 0.4559, 0.945, 0.684], ["Mg", 0.5122, 0.3446, 0.6773], ["O", 0.3462, 0.7318, 0.82], ["Be", 0.6352, 0.2172, 0.7246], ["O", 0.0924, 0.9982, 0.795], ["O", 0.8317, 0.1875, 0.6516], ["O", 0.6844, 0.1587, 0.9104], ["O", 0.6589, 0.1708, 0.7553], ["Be", 0.8322, 0.1846, 0.9278], ["O", 0.5659, 0.4114, 0.8651], ["Be", 0.332, 0.5047, 0.6639], ["O", 0.7284, 0.5053, 0.9132], ["O", 0.1741, 0.3843, 0.9615], ["Be", 0.9948, 0.6059, 0.8712], ["Be", 0.9529, 0.0563, 0.8938], ["Be", 0.2271, 0.6082, 0.8995], ["O", 0.8313, 0.0353, 0.9157], ["O", 0.6846, 0.343, 0.6526], ["O", 0.1452, 0.6109, 0.869], ["Be", 0.1833, 0.3821, 0.8289], ["Be", 0.6683, 0.0438, 0.8381], ["Mg", 0.3824, 0.3567, 0.7861], ["Be", 0.4982, 0.5857, 0.7613], ["Be", 0.222, 0.2098, 0.6674], ["O", 0.5469, 0.8831, 0.6975], ["O", 0.8649, 0.567, 0.7001], ["Be", 0.4155, 0.8893, 0.8087], ["Be", 0.3962, 0.2623, 0.7306], ["O", 0.036, 0.2704, 0.7059], ["Be", 0.3939, 0.1324, 0.7934], ["Be", 0.4359, 0.6442, 0.8214], ["O", 0.2134, 0.7179, 0.9202], ["Be", 0.1769, 0.9451, 0.8182], ["O", 0.4624, 0.2851, 0.9169], ["O", 0.3323, 0.0111, 0.9128], ["O", 0.6624, 0.3424, 0.9629], ["Be", 0.3528, 0.1488, 0.897], ["O", 0.596, 0.9819, 0.8059], ["Be", 0.9299, 0.1861, 0.8395], ["Be", 0.884, 0.174, 0.6861], ["O", 0.0418, 0.8978, 0.6932], ["O", 0.7318, 0.5797, 0.8213], ["O", 0.2912, 0.6265, 0.6499], ["O", 0.4567, 0.4692, 0.9614], ["Be", 0.3482, 0.8722, 0.9145], ["Be", 0.7929, 0.6612, 0.898], ["O", 0.2639, 0.2272, 0.7022], ["Be", 0.7266, 0.8251, 0.7457], ["Be", 0.1713, 0.0363, 0.7602], ["Be", 0.962, 0.9692, 0.6787], ["O", 0.3776, 0.6803, 0.9641], ["O", 0.4431, 0.4404, 0.7443], ["Mg", 0.8247, 0.3092, 0.8844], ["Be", 0.0028, 0.9005, 0.727], ["O", 0.5755, 0.7023, 0.8416], ["Be", 0.7769, 0.6382, 0.7124], ["O", 0.9804, 0.7337, 0.7941], ["O", 0.4987, 0.8789, 0.9155], ["O", 0.1811, 0.2872, 0.8017], ["Be", 0.3401, 0.5311, 0.9448], ["Be", 0.858, 0.5845, 0.8042], ["Be", 0.5074, 0.829, 0.7303], ["Be", 0.6633, 0.8093, 0.8665], ["O", 0.824, 0.6424, 0.9632], ["O", 0.9523, 0.7107, 0.8865], ["O", 0.0085, 0.1339, 0.8626], ["O", 0.3293, 0.9747, 0.8071], ["O", 0.1541, 0.8806, 0.748], ["O", 0.345, 0.192, 0.6508], ["Be", 0.9363, 0.8497, 0.7963], ["O", 0.1107, 0.9375, 0.849], ["Be", 0.1596, 0.4444, 0.7035], ["Be", 0.0475, 0.4007, 0.9451], ["O", 0.1725, 0.8058, 0.653], ["Be", 0.0181, 0.2879, 0.7941], ["Be", 0.6826, 0.9014, 0.6811], ["O", 0.0595, 0.0609, 0.7404], ["Be", 0.8321, 0.9922, 0.9498], ["O", 0.9867, 0.5275, 0.6494], ["O", 0.666, 0.8003, 0.6528], ["O", 0.4446, 0.2613, 0.8146], ["Be", 0.1784, 0.8925, 0.6829], ["Be", 0.4197, 0.318, 0.9477], ["Be", 0.0677, 0.1233, 0.8014], ["O", 0.0613, 0.9966, 0.8998], ["Mg", 0.467, 0.5615, 0.8767], ["O", 0.8351, 0.776, 0.7339], ["O", 0.7818, 0.8268, 0.7981], ["O", 0.7324, 0.9701, 0.7571], ["O", 0.6226, 0.5787, 0.6968], ["O", 0.7937, 0.6348, 0.6497], ["O", 0.0049, 0.5869, 0.7502], ["O", 0.9863, 0.3352, 0.7651], ["O", 0.3183, 0.9248, 0.7003], ["Be", 0.5145, 0.8496, 0.9495], ["Be", 0.2453, 0.6222, 0.8433], ["O", 0.3358, 0.1644, 0.7624], ["O", 0.6707, 0.8649, 0.9632], ["Be", 0.0422, 0.8682, 0.8786], ["O", 0.0297, 0.3616, 0.8274], ["O", 0.7885, 0.2058, 0.8442], ["O", 0.4923, 0.5805, 0.7948], ["O", 0.842, 0.0025, 0.69], ["Mg", 0.842, 0.1777, 0.7407], ["Be", 0.0533, 0.7341, 0.7641], ["O", 0.9608, 0.3382, 0.9171], ["Be", 0.7699, 0.9673, 0.7917], ["O", 0.916, 0.1113, 0.8049], ["Be", 0.6477, 0.6388, 0.6637], ["Be", 0.3098, 0.9074, 0.7352], ["O", 0.5321, 0.0389, 0.6541], ["O", 0.1497, 0.8274, 0.9643], ["Be", 0.1349, 0.0865, 0.8653], ["Mg", 0.1463, 0.9842, 0.9392], ["O", 0.496, 0.9843, 0.9653], ["O", 0.0465, 0.0545, 0.6507], ["O", 0.1173, 0.5642, 0.6985], ["O", 0.5272, 0.2618, 0.7142], ["O", 0.5535, 0.7117, 0.7389], ["O", 0.4359, 0.8936, 0.7515], ["O", 0.3038, 0.1925, 0.8686], ["O", 0.661, 0.953, 0.8661], ["Be", 0.4759, 0.5485, 0.7152], ["Be", 0.7453, 0.4984, 0.9469], ["Be", 0.4329, 0.2819, 0.8474], ["Be", 0.6474, 0.9955, 0.8997], ["Be", 0.6989, 0.2009, 0.6669], ["O", 0.3254, 0.5437, 0.9098], ["O", 0.0305, 0.527, 0.9627], ["O", 0.8405, 0.1553, 0.9635], ["O", 0.3265, 0.1681, 0.9636], ["Be", 0.1472, 0.6272, 0.6658], ["O", 0.6918, 0.7184, 0.8902], ["Be", 0.9497, 0.4535, 0.771], ["O", 0.2059, 0.3437, 0.6507], ["O", 0.979, 0.9928, 0.9629], ["Be", 0.8813, 0.3749, 0.8292]]}, "structure_after_r2scan": {"lattice_angstrom": [[9.228, 5.328, 0.0], [-9.228, 5.328, 0.0], [0.0, 0.0, 44.589]], "sites_fractional": [["Si", 0.9977, 0.5024, 0.6131], ["Si", 0.1677, 0.8287, 0.6164], ["Si", 0.0092, 0.0083, 0.6152], ["Si", 0.173, 0.3336, 0.6142], ["Si", 0.3267, 0.6605, 0.614], ["Si", 0.3367, 0.1692, 0.6145], ["Si", 0.498, 0.5001, 0.612], ["Si", 0.6672, 0.8278, 0.6158], ["Si", 0.5049, 0.0045, 0.6172], ["Si", 0.6705, 0.3342, 0.6145], ["Si", 0.8284, 0.6623, 0.6135], ["Si", 0.8368, 0.1691, 0.6152], ["C", 0.1659, 0.6666, 0.5994], ["C", 0.335, 0.9992, 0.6025], ["C", 0.1713, 0.1686, 0.5992], ["C", 0.3335, 0.5002, 0.5988], ["C", 0.4998, 0.8328, 0.6033], ["C", 0.5038, 0.3344, 0.6004], ["C", 0.666, 0.6664, 0.5992], ["C", 0.8347, 0.9994, 0.6024], ["C", 0.6689, 0.1671, 0.6008], ["C", 0.8319, 0.499, 0.5991], ["C", 0.0006, 0.8334, 0.6028], ["C", 0.0038, 0.335, 0.6015], ["Si", 0.1666, 0.6669, 0.5578], ["Si", 0.3335, 0.9995, 0.5591], ["Si", 0.1675, 0.1671, 0.5578], ["Si", 0.3329, 0.4999, 0.5574], ["Si", 0.4999, 0.8335, 0.5592], ["Si", 0.5009, 0.3334, 0.558], ["Si", 0.6666, 0.6669, 0.5575], ["Si", 0.8333, 0.9996, 0.559], ["Si", 0.6667, 0.1666, 0.5584], ["Si", 0.8326, 0.4995, 0.5575], ["Si", 0.0004, 0.8335, 0.559], ["Si", 0.0009, 0.3336, 0.5585], ["C", 0.1667, 0.5, 0.5441], ["C", 0.3333, 0.8333, 0.5441], ["C", 0.1667, 1.0, 0.5441], ["C", 0.3333, 0.3333, 0.5441], ["C", 0.5, 0.6667, 0.5441], ["C", 0.5, 0.1667, 0.5441], ["C", 0.6667, 0.5, 0.5441], ["C", 0.8333, 0.8333, 0.5441], ["C", 0.6667, 1.0, 0.5441], ["C", 0.8333, 0.3333, 0.5441], ["C", 0.0, 0.6667, 0.5441], ["C", 0.0, 0.1667, 0.5441], ["Si", 0.1667, 0.5, 0.5017], ["Si", 0.3333, 0.8333, 0.5017], ["Si", 0.1667, 1.0, 0.5017], ["Si", 0.3333, 0.3333, 0.5017], ["Si", 0.5, 0.6667, 0.5017], ["Si", 0.5, 0.1667, 0.5017], ["Si", 0.6667, 0.5, 0.5017], ["Si", 0.8333, 0.8333, 0.5017], ["Si", 0.6667, 1.0, 0.5017], ["Si", 0.8333, 0.3333, 0.5017], ["Si", 0.0, 0.6667, 0.5017], ["Si", 0.0, 0.1667, 0.5017], ["C", 0.1667, 0.6667, 0.4875], ["C", 0.3333, 0.0, 0.4875], ["C", 0.1667, 0.1667, 0.4875], ["C", 0.3333, 0.5, 0.4875], ["C", 0.5, 0.8333, 0.4875], ["C", 0.5, 0.3333, 0.4875], ["C", 0.6667, 0.6667, 0.4875], ["C", 0.8333, 0.0, 0.4875], ["C", 0.6667, 0.1667, 0.4875], ["C", 0.8333, 0.5, 0.4875], ["C", 0.0, 0.8333, 0.4875], ["C", 0.0, 0.3333, 0.4875], ["Si", 0.1667, 0.6667, 0.4452], ["Si", 0.3333, 0.0, 0.4452], ["Si", 0.1667, 0.1667, 0.4452], ["Si", 0.3333, 0.5, 0.4452], ["Si", 0.5, 0.8333, 0.4452], ["Si", 0.5, 0.3333, 0.4452], ["Si", 0.6667, 0.6667, 0.4452], ["Si", 0.8333, 0.0, 0.4452], ["Si", 0.6667, 0.1667, 0.4452], ["Si", 0.8333, 0.5, 0.4452], ["Si", 0.0, 0.8333, 0.4452], ["Si", 0.0, 0.3333, 0.4452], ["C", 1.0, 0.5, 0.4312], ["C", 0.1667, 0.8333, 0.4312], ["C", 0.0, 0.0, 0.4312], ["C", 0.1667, 0.3333, 0.4312], ["C", 0.3333, 0.6667, 0.4312], ["C", 0.3333, 0.1667, 0.4312], ["C", 0.5, 0.5, 0.4312], ["C", 0.6667, 0.8333, 0.4312], ["C", 0.5, 1.0, 0.4312], ["C", 0.6667, 0.3333, 0.4312], ["C", 0.8333, 0.6667, 0.4312], ["C", 0.8333, 0.1667, 0.4312], ["Si", 1.0, 0.5, 0.3887], ["Si", 0.1667, 0.8333, 0.3887], ["Si", 0.0, 0.0, 0.3887], ["Si", 0.1667, 0.3333, 0.3887], ["Si", 0.3333, 0.6667, 0.3887], ["Si", 0.3333, 0.1667, 0.3887], ["Si", 0.5, 0.5, 0.3887], ["Si", 0.6667, 0.8333, 0.3887], ["Si", 0.5, 1.0, 0.3887], ["Si", 0.6667, 0.3333, 0.3887], ["Si", 0.8333, 0.6667, 0.3887], ["Si", 0.8333, 0.1667, 0.3887], ["C", 0.1667, 0.6667, 0.3746], ["C", 0.3333, 0.0, 0.3746], ["C", 0.1667, 0.1667, 0.3746], ["C", 0.3333, 0.5, 0.3746], ["C", 0.5, 0.8333, 0.3746], ["C", 0.5, 0.3333, 0.3746], ["C", 0.6667, 0.6667, 0.3746], ["C", 0.8333, 0.0, 0.3746], ["C", 0.6667, 0.1667, 0.3746], ["C", 0.8333, 0.5, 0.3746], ["C", 0.0, 0.8333, 0.3746], ["C", 0.0, 0.3333, 0.3746], ["H", 0.1667, 0.6667, 0.3506], ["H", 0.3333, 0.0, 0.3506], ["H", 0.1667, 0.1667, 0.3506], ["H", 0.3333, 0.5, 0.3506], ["H", 0.5, 0.8333, 0.3506], ["H", 0.5, 0.3333, 0.3506], ["H", 0.6667, 0.6667, 0.3506], ["H", 0.8333, 0.0, 0.3506], ["H", 0.6667, 0.1667, 0.3506], ["H", 0.8333, 0.5, 0.3506], ["H", 0.0, 0.8333, 0.3506], ["H", 0.0, 0.3333, 0.3506], ["Si", 0.0029, 0.5042, 0.0002], ["Si", 0.1626, 0.8319, 0.0009], ["Si", 0.9945, 0.9979, 0.9998], ["Si", 0.1658, 0.3407, 0.9985], ["Si", 0.3415, 0.6694, 0.0006], ["Si", 0.3289, 0.1649, 0.0008], ["Si", 0.4922, 0.495, 0.9989], ["Si", 0.6663, 0.8363, 0.0], ["Si", 0.4974, 0.9965, 0.0013], ["Si", 0.6657, 0.3331, 0.0002], ["Si", 0.8302, 0.6628, 0.9988], ["Si", 0.8318, 0.1646, 0.9999], ["C", 0.1705, 0.6685, 0.0138], ["C", 0.3302, 0.9992, 0.0142], ["C", 0.163, 0.1689, 0.0127], ["C", 0.332, 0.4995, 0.0145], ["C", 0.5014, 0.8341, 0.0156], ["C", 0.498, 0.3324, 0.0138], ["C", 0.6624, 0.6645, 0.0121], ["C", 0.8321, 0.9999, 0.0149], ["C", 0.6654, 0.1664, 0.0136], ["C", 0.8338, 0.4991, 0.014], ["C", 0.9959, 0.8317, 0.014], ["C", 0.9979, 0.3344, 0.0133], ["Si", 0.1676, 0.667, 0.0564], ["Si", 0.3326, 0.9998, 0.0566], ["Si", 0.1657, 0.1675, 0.0559], ["Si", 0.3331, 0.4997, 0.0565], ["Si", 0.5004, 0.8333, 0.057], ["Si", 0.4997, 0.3335, 0.0563], ["Si", 0.6655, 0.6661, 0.0556], ["Si", 0.833, 0.9998, 0.0566], ["Si", 0.6668, 0.1668, 0.0562], ["Si", 0.8336, 0.4997, 0.0563], ["Si", 0.9987, 0.8328, 0.0562], ["Si", 0.9996, 0.3334, 0.0561], ["C", 0.1667, 0.5, 0.0705], ["C", 0.3333, 0.8333, 0.0705], ["C", 0.1667, 1.0, 0.0705], ["C", 0.3333, 0.3333, 0.0705], ["C", 0.5, 0.6667, 0.0705], ["C", 0.5, 0.1667, 0.0705], ["C", 0.6667, 0.5, 0.0705], ["C", 0.8333, 0.8333, 0.0705], ["C", 0.6667, 1.0, 0.0705], ["C", 0.8333, 0.3333, 0.0705], ["C", 0.0, 0.6667, 0.0705], ["C", 0.0, 0.1667, 0.0705], ["Si", 0.1667, 0.5, 0.1129], ["Si", 0.3333, 0.8333, 0.1129], ["Si", 0.1667, 1.0, 0.1129], ["Si", 0.3333, 0.3333, 0.1129], ["Si", 0.5, 0.6667, 0.1129], ["Si", 0.5, 0.1667, 0.1129], ["Si", 0.6667, 0.5, 0.1129], ["Si", 0.8333, 0.8333, 0.1129], ["Si", 0.6667, 1.0, 0.1129], ["Si", 0.8333, 0.3333, 0.1129], ["Si", 0.0, 0.6667, 0.1129], ["Si", 0.0, 0.1667, 0.1129], ["C", 0.1667, 0.6667, 0.1271], ["C", 0.3333, 0.0, 0.1271], ["C", 0.1667, 0.1667, 0.1271], ["C", 0.3333, 0.5, 0.1271], ["C", 0.5, 0.8333, 0.1271], ["C", 0.5, 0.3333, 0.1271], ["C", 0.6667, 0.6667, 0.1271], ["C", 0.8333, 0.0, 0.1271], ["C", 0.6667, 0.1667, 0.1271], ["C", 0.8333, 0.5, 0.1271], ["C", 0.0, 0.8333, 0.1271], ["C", 0.0, 0.3333, 0.1271], ["Si", 0.1667, 0.6667, 0.1694], ["Si", 0.3333, 0.0, 0.1694], ["Si", 0.1667, 0.1667, 0.1694], ["Si", 0.3333, 0.5, 0.1694], ["Si", 0.5, 0.8333, 0.1694], ["Si", 0.5, 0.3333, 0.1694], ["Si", 0.6667, 0.6667, 0.1694], ["Si", 0.8333, 0.0, 0.1694], ["Si", 0.6667, 0.1667, 0.1694], ["Si", 0.8333, 0.5, 0.1694], ["Si", 0.0, 0.8333, 0.1694], ["Si", 0.0, 0.3333, 0.1694], ["C", 1.0, 0.5, 0.1834], ["C", 0.1667, 0.8333, 0.1834], ["C", 0.0, 0.0, 0.1834], ["C", 0.1667, 0.3333, 0.1834], ["C", 0.3333, 0.6667, 0.1834], ["C", 0.3333, 0.1667, 0.1834], ["C", 0.5, 0.5, 0.1834], ["C", 0.6667, 0.8333, 0.1834], ["C", 0.5, 1.0, 0.1834], ["C", 0.6667, 0.3333, 0.1834], ["C", 0.8333, 0.6667, 0.1834], ["C", 0.8333, 0.1667, 0.1834], ["Si", 1.0, 0.5, 0.2259], ["Si", 0.1667, 0.8333, 0.2259], ["Si", 0.0, 0.0, 0.2259], ["Si", 0.1667, 0.3333, 0.2259], ["Si", 0.3333, 0.6667, 0.2259], ["Si", 0.3333, 0.1667, 0.2259], ["Si", 0.5, 0.5, 0.2259], ["Si", 0.6667, 0.8333, 0.2259], ["Si", 0.5, 1.0, 0.2259], ["Si", 0.6667, 0.3333, 0.2259], ["Si", 0.8333, 0.6667, 0.2259], ["Si", 0.8333, 0.1667, 0.2259], ["C", 0.1667, 0.6667, 0.24], ["C", 0.3333, 0.0, 0.24], ["C", 0.1667, 0.1667, 0.24], ["C", 0.3333, 0.5, 0.24], ["C", 0.5, 0.8333, 0.24], ["C", 0.5, 0.3333, 0.24], ["C", 0.6667, 0.6667, 0.24], ["C", 0.8333, 0.0, 0.24], ["C", 0.6667, 0.1667, 0.24], ["C", 0.8333, 0.5, 0.24], ["C", 0.0, 0.8333, 0.24], ["C", 0.0, 0.3333, 0.24], ["H", 0.1667, 0.6667, 0.264], ["H", 0.3333, 0.0, 0.264], ["H", 0.1667, 0.1667, 0.264], ["H", 0.3333, 0.5, 0.264], ["H", 0.5, 0.8333, 0.264], ["H", 0.5, 0.3333, 0.264], ["H", 0.6667, 0.6667, 0.264], ["H", 0.8333, 0.0, 0.264], ["H", 0.6667, 0.1667, 0.264], ["H", 0.8333, 0.5, 0.264], ["H", 0.0, 0.8333, 0.264], ["H", 0.0, 0.3333, 0.264], ["Be", 0.7136, 0.4714, 0.8473], ["Mg", 0.5315, 0.1362, 0.9368], ["O", 0.3293, 0.5001, 0.6983], ["Be", 0.5896, 0.3898, 0.8987], ["Be", 0.8501, 0.5275, 0.6658], ["O", 0.4905, 0.5086, 0.6491], ["Be", 0.5891, 0.9999, 0.768], ["Be", 0.6551, 0.659, 0.8145], ["O", 0.8652, 0.4316, 0.7993], ["Be", 0.118, 0.1778, 0.7185], ["O", 0.7469, 0.1963, 0.7005], ["Be", 0.1229, 0.6814, 0.9479], ["O", 0.3049, 0.4936, 0.8441], ["O", 0.8542, 0.4564, 0.8568], ["Be", 0.9918, 0.5544, 0.7158], ["Be", 0.4537, 0.9353, 0.6839], ["Mg", 0.5127, 0.3357, 0.6771], ["O", 0.3416, 0.7139, 0.8201], ["Be", 0.6327, 0.2047, 0.7247], ["O", 0.0896, 0.9812, 0.7952], ["O", 0.8311, 0.1812, 0.6516], ["O", 0.6843, 0.1503, 0.9101], ["O", 0.653, 0.1531, 0.7551], ["Be", 0.8324, 0.1775, 0.9279], ["O", 0.5663, 0.3959, 0.8651], ["Be", 0.3323, 0.4995, 0.6637], ["O", 0.7288, 0.4959, 0.9132], ["O", 0.1726, 0.3799, 0.9617], ["Be", 0.9935, 0.5939, 0.871], ["Be", 0.9516, 0.046, 0.8938], ["Be", 0.2252, 0.5988, 0.8999], ["O", 0.8321, 0.0288, 0.9159], ["O", 0.6833, 0.336, 0.6524], ["O", 0.1429, 0.5969, 0.8692], ["Be", 0.1806, 0.3653, 0.8289], ["Be", 0.6647, 0.0296, 0.8378], ["Mg", 0.3807, 0.3408, 0.7857], ["Be", 0.4921, 0.5712, 0.7614], ["Be", 0.2215, 0.2044, 0.6676], ["O", 0.5436, 0.8717, 0.6975], ["O", 0.8636, 0.5572, 0.7], ["Be", 0.4115, 0.8723, 0.8091], ["Be", 0.393, 0.2472, 0.7302], ["O", 0.0357, 0.2588, 0.7056], ["Be", 0.3932, 0.117, 0.7933], ["Be", 0.4319, 0.6274, 0.8215], ["O", 0.2121, 0.7103, 0.9202], ["Be", 0.1774, 0.9335, 0.8187], ["O", 0.4614, 0.279, 0.917], ["O", 0.3334, 0.0045, 0.9128], ["O", 0.6596, 0.3372, 0.963], ["Be", 0.3526, 0.1418, 0.8973], ["O", 0.5898, 0.9664, 0.8061], ["Be", 0.9276, 0.1716, 0.8392], ["Be", 0.8833, 0.1655, 0.686], ["O", 0.039, 0.8895, 0.6932], ["O", 0.7272, 0.5627, 0.8208], ["O", 0.2901, 0.6213, 0.65], ["O", 0.4555, 0.4638, 0.9616], ["Be", 0.3477, 0.8646, 0.9147], ["Be", 0.7934, 0.6516, 0.8983], ["O", 0.2615, 0.215, 0.7025], ["Be", 0.7213, 0.8102, 0.7452], ["Be", 0.1685, 0.0204, 0.7603], ["Be", 0.959, 0.9605, 0.6786], ["O", 0.3786, 0.6763, 0.9642], ["O", 0.4393, 0.4271, 0.7442], ["Mg", 0.8265, 0.298, 0.8839], ["Be", 0.9985, 0.889, 0.727], ["O", 0.5713, 0.6865, 0.8419], ["Be", 0.7749, 0.6272, 0.7123], ["O", 0.9742, 0.715, 0.7936], ["O", 0.4982, 0.8712, 0.9157], ["O", 0.1789, 0.2704, 0.8017], ["Be", 0.3394, 0.5256, 0.9453], ["Be", 0.8515, 0.5656, 0.8033], ["Be", 0.5005, 0.8131, 0.7301], ["Be", 0.6611, 0.7959, 0.8665], ["O", 0.8222, 0.6381, 0.9631], ["O", 0.9518, 0.6989, 0.8865], ["O", 0.007, 0.1219, 0.8625], ["O", 0.3269, 0.9596, 0.8072], ["O", 0.1493, 0.8645, 0.7478], ["O", 0.3444, 0.1877, 0.6508], ["Be", 0.9334, 0.8323, 0.797], ["O", 0.1106, 0.9262, 0.8493], ["Be", 0.1584, 0.4324, 0.7033], ["Be", 0.045, 0.3938, 0.9454], ["O", 0.1724, 0.8037, 0.6527], ["Be", 0.016, 0.2721, 0.7938], ["Be", 0.6804, 0.8929, 0.6812], ["O", 0.0574, 0.0489, 0.741], ["Be", 0.832, 0.9865, 0.9501], ["O", 0.9867, 0.5243, 0.6493], ["O", 0.6665, 0.7957, 0.6527], ["O", 0.443, 0.2457, 0.8146], ["Be", 0.1766, 0.8848, 0.683], ["Be", 0.421, 0.3131, 0.9481], ["Be", 0.0648, 0.1067, 0.801], ["O", 0.0597, 0.986, 0.9], ["Mg", 0.4635, 0.5491, 0.8772], ["O", 0.8319, 0.7638, 0.7338], ["O", 0.7803, 0.8121, 0.7992], ["O", 0.7294, 0.9537, 0.7575], ["O", 0.6213, 0.5693, 0.6966], ["O", 0.792, 0.6288, 0.6497], ["O", 0.0019, 0.5699, 0.75], ["O", 0.9829, 0.3177, 0.7647], ["O", 0.3164, 0.915, 0.7004], ["Be", 0.5138, 0.8434, 0.9498], ["Be", 0.2409, 0.6042, 0.8435], ["O", 0.3335, 0.1484, 0.7622], ["O", 0.6708, 0.8616, 0.9633], ["Be", 0.0421, 0.857, 0.8789], ["O", 0.0281, 0.3478, 0.8268], ["O", 0.7866, 0.1918, 0.8438], ["O", 0.488, 0.5649, 0.7949], ["O", 0.8394, 0.9935, 0.6906], ["Mg", 0.8365, 0.1596, 0.7407], ["Be", 0.0491, 0.7173, 0.7639], ["O", 0.9607, 0.3308, 0.9171], ["Be", 0.7711, 0.9517, 0.7916], ["O", 0.9139, 0.0961, 0.8049], ["Be", 0.6463, 0.6317, 0.6637], ["Be", 0.3055, 0.8924, 0.7352], ["O", 0.5307, 0.0313, 0.6542], ["O", 0.1485, 0.822, 0.9641], ["Be", 0.134, 0.0752, 0.8654], ["Mg", 0.1459, 0.9804, 0.9398], ["O", 0.4948, 0.9793, 0.9652], ["O", 0.0438, 0.0476, 0.6509], ["O", 0.1142, 0.5509, 0.6981], ["O", 0.5268, 0.252, 0.7142], ["O", 0.5486, 0.6974, 0.7388], ["O", 0.4303, 0.8764, 0.7515], ["O", 0.3024, 0.1826, 0.8687], ["O", 0.6588, 0.9403, 0.8661], ["Be", 0.4736, 0.5371, 0.7152], ["Be", 0.7451, 0.4927, 0.9471], ["Be", 0.432, 0.2687, 0.8473], ["Be", 0.6458, 0.9859, 0.8996], ["Be", 0.6991, 0.195, 0.667], ["O", 0.3244, 0.5357, 0.9101], ["O", 0.0273, 0.521, 0.9626], ["O", 0.8401, 0.1519, 0.9635], ["O", 0.3248, 0.1634, 0.9637], ["Be", 0.1459, 0.6166, 0.6658], ["O", 0.6929, 0.7087, 0.8901], ["Be", 0.9466, 0.4362, 0.7707], ["O", 0.2053, 0.3386, 0.6507], ["O", 0.9787, 0.9892, 0.963], ["Be", 0.8789, 0.3603, 0.8285]]}, "definitions": "The barrier for holes is the channel's valence edge less the insulator's, and that for electrons is the insulator's conduction edge less the channel's. By our own rule, the glass's valence edge passes over one filled level for every 20 anions, which in oxides usually puts it 0.2 to 0.7 eV under the highest, and with nitrogen can put it further. Its conduction edge passes over up to as many empty levels that are spread over fewer than ten atoms.", "run_times": ["r²SCAN and HSE06 on the channel's crystal (8 atoms): 8 s on 16 vCPUs (Intel Xeon).", "melt, quench and vibrations of the glass with PET-MAD, 6 runs (150 atoms): 2,165 to 2,335 s each on 4 vCPUs (Intel Xeon).", "r²SCAN relaxation of the glass in the DFT code, 6 runs (150 atoms): 106 to 310 s each on 16 vCPUs (AMD EPYC, Intel Xeon).", "levels of the glass in the DFT code, once with HSE06 and twice with dielectric-dependent PBE0, 6 runs (150 atoms): 158 to 509 s each on 16 vCPUs (AMD EPYC, Intel Xeon).", "melt and quench of the insulator on the channel with PET-MAD, 10 runs (320 atoms): 1,686 to 2,667 s each on 16 vCPUs (AMD EPYC).", "r²SCAN relaxation of the stack in the DFT code, 10 runs (416 atoms): 156 to 467 s each on 16 vCPUs (AMD EPYC, Intel Xeon)."]}